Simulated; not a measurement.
{"formula": "CoFeP2O7", "space_group": "P1", "property": "electric field gradients and quadrupole couplings", "method": {"name": "r²SCAN+U (U = 2.3 eV on Co and 2.5 eV on Fe)", "program": "dft", "known_error": "In our tests on 74 crystals, none a known magnet or with a U, 83 quadrupole couplings lay typically 10% from the measured ones, but small ones can be far off, and in four salts with nearly degenerate d orbitals Fe's Mössbauer splittings were mostly 1.6 to 3 times too large."}, "notes": ["The gradients are for atoms at rest. Vzz is the tensor's principal value of largest size. A coupling is the size of eQVzz/h, for the isotope's tabulated quadrupole moment Q (Stone, IAEA, INDC(NDS)-0833, 2021). A site's number counts its element's sites in the structure's order.", "The gradients are those of the magnetic state, whose order, uneven filling of the orbitals or slight distortion can give a site a gradient or an asymmetry that the structure's symmetry forbids. Where it makes a site's atoms differ, the largest is given. An NQR line leaves out the hyperfine field of that order, which would split it.", "The remaining notes are on the crystal's structure and ground state.", "In our tests on oxides, the gap in r²SCAN with a U missed measured ones by 0.5 eV on average, and was about as often too wide as too narrow.", "r²SCAN+U can choose the wrong magnetic order, or give one to a crystal that really has none."], "caution": "Some of these results are doubtful; see the notes after them.", "structure": {"cell": {"a": 4.496, "b": 5.243, "c": 5.432, "alpha": 103.83, "beta": 97.75, "gamma": 98.6}, "sites": [["Co", "1a", 0, 0, 0], ["Fe", "1a", 0.0317, 0.369, 0.6108], ["P", "1a", 0.4172, 0.8991, 0.5319], ["P", "1a", 0.6012, 0.4642, 0.1043], ["O", "1a", 0.2368, 0.0551, 0.3836], ["O", "1a", 0.224, 0.7646, 0.6942], ["O", "1a", 0.2988, 0.3052, 0.9403], ["O", "1a", 0.5021, 0.6556, 0.3393], ["O", "1a", 0.7235, 0.065, 0.6831], ["O", "1a", 0.7804, 0.6278, 0.9597], ["O", "1a", 0.7908, 0.2941, 0.2272]], "relaxed_in": "r²SCAN+U (U = 2.3 eV on Co and 2.5 eV on Fe)", "starting_structure": "a calculated one from the Open Quantum Materials Database"}, "values": {"sites": {"Co": {"Vzz_1e21_V_per_m2": 8.26, "asymmetry": 0.87, "Vzz_axis": "at 60° to its shortest bond (to O)", "isotope": "59Co", "quadrupole_coupling_size_MHz": 83.8, "highest_NQR_line_MHz": 16.5}, "Fe": {"Vzz_1e21_V_per_m2": 16.6, "asymmetry": 0.51}, "P1": {"Vzz_1e21_V_per_m2": 6.22, "asymmetry": 0.09}, "P2": {"Vzz_1e21_V_per_m2": 6.64, "asymmetry": 0.07}, "O1": {"Vzz_1e21_V_per_m2": 9.18, "asymmetry": 0.69, "isotope": "17O", "quadrupole_coupling_size_MHz": 5.69, "highest_NQR_line_MHz": 1.58}, "O2": {"Vzz_1e21_V_per_m2": 9.38, "asymmetry": 0.6, "isotope": "17O", "quadrupole_coupling_size_MHz": 5.81, "highest_NQR_line_MHz": 1.64}, "O3": {"Vzz_1e21_V_per_m2": 9.47, "asymmetry": 0.61, "isotope": "17O", "quadrupole_coupling_size_MHz": 5.86, "highest_NQR_line_MHz": 1.66}, "O4": {"Vzz_1e21_V_per_m2": 15.3, "asymmetry": 0.12, "isotope": "17O", "quadrupole_coupling_size_MHz": 9.47, "highest_NQR_line_MHz": 2.83}, "O5": {"Vzz_1e21_V_per_m2": 9.68, "asymmetry": 0.55, "isotope": "17O", "quadrupole_coupling_size_MHz": 5.99, "highest_NQR_line_MHz": 1.71}, "O6": {"Vzz_1e21_V_per_m2": 9.31, "asymmetry": 0.49, "isotope": "17O", "quadrupole_coupling_size_MHz": 5.77, "highest_NQR_line_MHz": 1.66}, "O7": {"Vzz_1e21_V_per_m2": 9.18, "asymmetry": 0.66, "isotope": "17O", "quadrupole_coupling_size_MHz": 5.68, "highest_NQR_line_MHz": 1.59}}}, "ground_state": {"method": "r²SCAN+U", "program": "dft", "energy_above_hull_meV_per_atom": 5, "magnetic_order": "antiferromagnetic"}, "notes_on_the_results": {"notes": ["By Löwdin's projections, Co's d orbitals hold 7.20 electrons, and dxy + dx²−y² − (dxz + dyz)/2 − dz² is +0.25, with z along the axis of Vzz. These counts move charge from anions to cations, so they compare only between sites with like neighbours, and to about 0.03 electron. A positive imbalance makes Vzz more positive, but uneven p orbitals, which aren't counted, often outweigh it.", "Where the asymmetry is near 1, Vzz's sign and axis say little.", "The remaining notes are on the crystal's structure and ground state.", "The electrons with a U may settle in several states, and this is the lowest that a search found in this cell."]}, "run_times": {"this_property": ["r²SCAN+U single point with electric field gradients (22 atoms, 180 k-points, spin-polarised): 57 s on 16 vCPUs (AMD EPYC).", "r²SCAN+U single point (22 atoms, 180 k-points, spin-polarised): 66 s on 16 vCPUs (AMD EPYC).", "Together these used 33 vCPU-minutes."]}}